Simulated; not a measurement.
{"formula": "Sr2Zn5Sn3", "space_group": "Ibam", "property": "Mössbauer parameters", "of": {"nucleus": "119Sn"}, "method": {"name": "r²SCAN", "program": "dft", "known_error": "In our tests its isomer shifts missed 27 measured ones by 0.12 mm/s on average, and its splittings were typically a quarter off, and too large for tin(II)."}, "notes": ["The parameters are for atoms at rest. Velocities are for the γ ray of 23.87 keV. The splitting has the sign of eQVzz, for the excited level's tabulated quadrupole moment Q of −132 mb (Stone, IAEA, INDC(NDS)-0833, 2021). A site's number counts its element's sites in the structure's order.", "The isomer shift is against CaSnO₃ or SnO₂, from the density at the nucleus by a straight line that is fitted to the measured shifts of 27 sites. How well it ranks similar crystals hasn't been tested.", "Spin–orbit coupling is left out, which can move the gradients at and beside Sn. In our tests it moved some heavy elements' by next to nothing, and Bi's in Bi₂Se₃ by over half."], "caution": "The crystal's structure or ground state is in some doubt; see the notes after the results.", "structure": {"cell": {"a": 11.403, "b": 12.685, "c": 6.357}, "sites": [["Sr", "8j", 0.2478, 0.1234, 0], ["Zn", "4a", 0, 0, 0.25], ["Zn", "8g", 0, 0.2564, 0.25], ["Zn", "8j", 0.1319, 0.3653, 0], ["Sn", "4b", 0.5, 0, 0.25], ["Sn", "8j", 0.1347, 0.8714, 0]], "relaxed_in": "r²SCAN", "starting_structure": "a calculated one from the Alexandria database"}, "values": {"sites": {"Sn1": {"isomer_shift_mm_per_s": 2.05, "quadrupole_splitting_mm_per_s": 1.53, "Vzz_1e21_V_per_m2": -18.3, "asymmetry": 0.17, "Vzz_axis": "along a"}, "Sn2": {"isomer_shift_mm_per_s": 1.81, "quadrupole_splitting_mm_per_s": -0.16, "Vzz_1e21_V_per_m2": 1.88, "asymmetry": 0.53, "Vzz_axis": "at 71° to its shortest bond (to Zn)"}}, "mean_isomer_shift_mm_per_s": 1.89}, "ground_state": {"method": "r²SCAN", "program": "dft", "energy_above_hull_meV_per_atom": 20, "magnetic_order": "none"}, "notes_on_the_results": {"notes": ["At Sn2, a coarser mesh of k-points changes the quadrupole splitting by 0.01 mm/s.", "By Löwdin's projections, Sn1's valence shell holds 1.57 s and 3.39 p electrons, of which the p orbital along the axis of Vzz holds 1.30 electrons, and the two across it 1.04 each on average; Sn2's valence shell holds 1.50 s and 3.73 p electrons, of which the p orbital along the axis of Vzz holds 1.22 electrons, and the two across it 1.25 each on average. These counts move charge from anions to cations, so they compare only between sites with like neighbours, and to about 0.03 electron. In our tests such counts followed large changes of a gradient, but not always those of about 10%. In a few test crystals an s electron was worth about +3.6 mm/s of shift, and a p electron −0.4.", "The remaining notes are on the crystal's structure and ground state.", "Learned potentials relaxed some other structures of this formula and put them higher, and DFT didn't calculate them, so one may still be lower."]}, "run_times": {"this_property": ["r²SCAN single point with electric field gradients, 2 runs (20 atoms): 21 s (256 k-points) and 32 s (500 k-points) on 16 vCPUs (AMD EPYC).", "r²SCAN single point (20 atoms, 256 k-points): 43 s on 16 vCPUs (Intel Xeon).", "Together these used 26 vCPU-minutes."]}}